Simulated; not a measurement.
{"formula": "HfPt2Ag", "space_group": "P4/mmm", "property": "relaxed structure and formation energy", "method": {"name": "r²SCAN", "program": "our DFT code", "known_error": "On alloys and other crystals with few anions or none in our tests, it missed measured formation enthalpies by 0.05 eV per atom and volumes by 1.5% on average. Its competing phases and elements may have used any of our builds. Put on one zero, their energies agreed within 0.13 meV per atom in nine of ten, but about one magnetic run in fifty ended in another state."}, "notes": ["A learned potential took the relaxation's first steps, and DFT finished it. No distortion of lower symmetry was looked for, except any that an order of spins or orbitals brings, so the crystal may be unstable against one.", "The values with spin–orbit coupling rest on a further run, with no atom moved. All the others leave it out. In our tests on six compounds, our DFT code and VASP differed by 0.01 eV per atom on average in the coupling's effect on the formation energy.", "The hull is built from a list of measured and predicted phases of these elements, in the same method. Most of those were relaxed by a learned potential and then loosely by DFT, which in a few left the potential's cell as it was.", "In our tests the cohesive energies of 22 transition metals missed by 0.4 eV per atom on average, and a compound carries its elements' errors in proportion.", "The states at the Fermi level are averaged over about 0.1 eV.", "The formation energy is relative to hcp Hf, fcc Pt and fcc Ag.", "Our list of phases has no other structure of this formula, so none was compared."], "values": {"formation_energy_eV_per_atom": -0.821, "energy_above_hull_meV_per_atom": 61, "cohesive_energy_eV_per_atom": 5.97, "band_gap_eV": 0.0, "states_at_fermi_level_per_eV_per_atom": 0.25, "unenhanced_sommerfeld_coefficient_mJ_per_K2_per_mol_of_atoms": 0.59, "density_g_per_cm3": 16.56, "volume_Å3_per_atom": 16.96, "magnetic_order": "none", "formation_energy_with_spin_orbit_eV_per_atom": -0.797, "band_gap_with_spin_orbit_eV": 0.0, "states_at_fermi_level_with_spin_orbit_per_eV_per_atom": 0.25, "dimensions_of_bonding": 3, "is_polar": false, "nearest_neighbours_Å": {"Hf–Pt": 2.82, "Pt–Ag": 2.83}, "neighbours": {"Hf": "8 Pt at 2.82 Å, 2 Ag at 2.87 Å and 4 Hf at 3.44 Å", "Pt": "4 Hf at 2.82 Å, 4 Ag at 2.83 Å and 2 Pt at 2.86 and 2.88 Å", "Ag": "8 Pt at 2.83 Å and 2 Hf at 2.87 Å"}, "shortest_distances_of_other_pairs_Å": {"Ag–Ag": 3.44}, "lowest_mixture_of_other_formulas": [{"formula": "Hf7Pt10", "space_group": "Cmce", "share_of_atoms": 0.386, "formation_energy_eV_per_atom": -1.201, "structure_is_by_analogy": true}, {"formula": "HfPt3", "space_group": "P6_3/mmc", "share_of_atoms": 0.364, "formation_energy_eV_per_atom": -1.15, "structure_is_from": "the Materials Project"}, {"formula": "Ag", "share_of_atoms": 0.25}], "energy_above_that_mixture_meV_per_atom": 61}, "structure": {"cell": {"a": 3.437, "c": 5.744}, "sites": [["Hf", "1a", 0, 0, 0], ["Pt", "2h", 0.5, 0.5, 0.249], ["Ag", "1b", 0, 0, 0.5]], "relaxed_in": "r²SCAN", "before_relaxation": {"source": "a calculated one from the Alexandria database", "space_group": "P4/mmm", "cell": {"a": 3.463, "c": 5.768}, "sites": [["Hf", "1a", 0, 0, 0], ["Pt", "2h", 0.5, 0.5, 0.2468], ["Ag", "1b", 0, 0, 0.5]]}}, "notes_on_the_results": {"notes": ["No lower state came from starting with parallel spins."]}, "run_times": {"relaxation_and_ground_state": ["The learned potential PET-MAD, first guess at the structure, which DFT may not use (4 atoms): 15 s on 4 vCPUs (AMD EPYC).", "Our DFT code, r²SCAN single point, 4 runs (4 atoms): from 6 s (486 k-points, light settings) to 9 s (486 k-points, spin-polarised, light settings) on 4 vCPUs (AMD EPYC), summing to 31 s.", "Our DFT code, r²SCAN relaxation (4 atoms, 576 k-points, 5 steps): 11 s on 4 vCPUs (AMD EPYC).", "Our DFT code, r²SCAN relaxation (4 atoms, 3,072 k-points, 5 steps): 23 s on 16 vCPUs (AMD EPYC).", "Our DFT code, r²SCAN single point with band energies (4 atoms, 640 k-points, bands at 288 k-points): 15 s on 4 vCPUs (AMD EPYC).", "Our DFT code, r²SCAN single point with density of states (4 atoms, 2,000 k-points): 17 s on 4 vCPUs (AMD EPYC).", "Our DFT code, r²SCAN+SOC single point with density of states (4 atoms, 2,000 k-points): 18 s on 16 vCPUs (AMD EPYC).", "Together these used 17 vCPU-minutes."]}}